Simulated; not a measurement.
{"formula": "Ru2Ge3", "space_group": "P-4c2", "property": "relaxed structure and ground state", "method": {"name": "r²SCAN", "program": "VASP 6.6.1", "in_general": "The crystal is relaxed with density functional theory in VASP, a plane-wave PAW code, using r²SCAN, a meta-GGA functional, with spin. DFT starts from a learned potential's guess (PET-MAD or PET-OMat) where that lies near the starting structure, and from the starting structure too where the guess goes far. A few collinear magnetic orders are tried wherever a moment survives, and the relaxation keeps the starting symmetry unless such an order lowers it. All this is at 0 K, for perfectly ordered crystals, without zero-point energy, spin–orbit coupling, a Hubbard U or long-range dispersion forces. VASP gives the energies, forces and stresses, and our own optimiser moves the atoms and the cell, with the stress corrected for the finite cutoff."}, "values": {"volume_Å3_per_atom": 15.28, "density_g_per_cm3": 9.13, "formation_energy_eV_per_atom": -0.322, "cohesive_energy_eV_per_atom": 5.16, "band_gap_eV": 0.46, "least_direct_gap_eV": 0.46, "magnetic_order": "none"}, "structure": {"cell": {"a": 5.738, "c": 9.281}, "sites": [["Ru", "2a", 0, 0, 0.25], ["Ru", "2d", 0.5, 0.5, 0], ["Ru", "4i", 0, 0.5, 0.1232], ["Ge", "4e", 0.3265, 0.3265, 0.25], ["Ge", "8j", 0.1519, 0.2821, 0.9144]], "relaxed_in": "r²SCAN", "starting_structure": "a calculated one from the Materials Project", "before_relaxation": {"space_group": "P-4c2", "cell": {"a": 5.739, "c": 9.28}, "sites": [["Ru", "2a", 0, 0, 0.25], ["Ru", "2d", 0.5, 0.5, 0], ["Ru", "4i", 0, 0.5, 0.1235], ["Ge", "4e", 0.3267, 0.3267, 0.25], ["Ge", "8j", 0.1515, 0.2824, 0.9144]]}}, "notes_on_the_results": {"notes": ["Relaxed Ru₂Ge₃: space group P-4c2, 20 atoms in the primitive cell, 15.28 Å³ per atom, 9.13 g/cm³", "Neighbours: Ru1 has 6 Ge (4 at 2.39 and 2 at 2.65 Å) and 4 Ru at 3.10 Å. Ru2 has 8 Ge (4 at 2.49 and 4 at 2.71 Å) and 4 Ru at 3.09 Å. Ru3 has 8 Ge (6 at 2.43 to 2.59 and 2 at 3.10 Å) and 4 Ru (2 at 3.09 and 2 at 3.10 Å). Ge1 has 5 Ru (2 at 2.43, 1 at 2.65 and 2 at 2.71 Å) and 3 Ge (1 at 2.82 and 2 at 2.89 Å). Ge2 has 5 Ru (4 at 2.39 to 2.59 and 1 at 3.10 Å) and 4 Ge (1 at 2.89 and 3 at 3.05 Å).", "Formation energy: −0.322 eV per atom, from hcp Ru (space group P6_3/mmc) and Ge (space group Fd-3m).", "Magnetism: no moments survive from a start with parallel spins.", "Band gap (r²SCAN): 0.46 eV, direct, at Γ."]}, "run_times": {"this_calculation": ["VASP, r²SCAN single point, 2 runs (20 atoms): 7.3 min (16 k-points, spin-polarised, light settings) and 17 min (64 k-points) on 4 vCPUs.", "The learned potential PET-OMat, finite-difference Hessian to precondition DFT's relaxation (20 atoms): 8 s on 4 vCPUs (Intel Xeon).", "VASP, r²SCAN relaxation (20 atoms, 36 k-points, 3 steps): 9.2 min on 16 vCPUs (Intel Xeon).", "VASP, r²SCAN single point with band energies (20 atoms, 64 k-points, bands at 81 k-points): 18 min on 16 vCPUs (AMD EPYC).", "Together these used 8.8 vCPU-hours."]}}